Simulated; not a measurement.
{"material": "amorphous In₆₁Zn₃₀Sn₉ oxide", "nominal_atomic_percent": {"In": 25.47, "O": 58.25, "Sn": 3.76, "Zn": 12.53}, "how_its_cells_were_made": "The learned potential PET-MAD-S 1.6 cooled 6 melts of about 102 atoms (starting temperature 3100 to 3400 K) at 69 to 640 K/ps, with its pressure corrected to DFT's, to 45% of their starting temperature, and then to 300 K in a few ps. VASP, in r²SCAN+rVV10 without spin, then relaxed each glass's atoms and volume at 0 K. Springs kept the hot anions from pairing. So fast a quench leaves more disorder than a real glass has, and the composition may really crystallise or unmix.", "cell": "Number 5 of 6. One cell's values scatter about the glass's.", "atoms_in_the_cell": {"In": 26, "O": 60, "Sn": 4, "Zn": 13}, "structure": {"method": "A learned potential's quench, last relaxed in r²SCAN+rVV10 by our DFT code.", "cubic_cell_side_angstrom": 10.946, "positions_angstrom": {"In": [[1.52, 2.05, 10.52], [10.0, 3.12, 2.34], [9.89, 1.21, 8.46], [1.8, 5.17, 4.55], [10.43, 7.64, 9.82], [3.21, 4.81, 9.86], [9.98, 0.32, 4.32], [4.21, 1.63, 4.77], [9.95, 5.91, 6.63], [7.42, 3.41, 4.84], [6.04, 7.03, 9.07], [7.53, 9.9, 8.95], [7.3, 4.05, 8.09], [4.56, 1.93, 1.09], [6.98, 0.63, 6.13], [4.8, 2.01, 8.47], [7.06, 0.38, 2.73], [7.7, 2.08, 0.02], [2.11, 10.49, 2.56], [10.3, 0.03, 0.72], [2.74, 7.34, 2.45], [2.35, 7.47, 7.45], [5.19, 9.81, 0.55], [10.61, 7.96, 2.08], [4.6, 4.81, 6.21], [9.72, 9.03, 6.72]], "O": [[1.38, 8.12, 9.18], [6.63, 9.32, 2.17], [3.95, 9.56, 9.8], [8.84, 4.3, 3.6], [0.98, 4.21, 2.86], [4.34, 4.36, 0.56], [10.87, 2.13, 3.99], [6.22, 3.12, 1.74], [3.49, 5.67, 3.3], [3.87, 6.78, 9.13], [3.71, 2.75, 2.89], [0.58, 4.46, 6.15], [8.63, 7.5, 5.74], [6.15, 5.77, 7.28], [6.27, 3.02, 9.67], [1.18, 1.2, 1.51], [5.98, 0.28, 8.27], [6.19, 8.59, 7.66], [6.25, 5.89, 1.92], [3.02, 3.44, 5.44], [6.3, 0.66, 0.71], [4.31, 7.92, 1.16], [4.0, 0.01, 1.86], [7.41, 5.56, 9.76], [8.63, 4.34, 6.46], [3.07, 9.29, 6.73], [8.67, 1.78, 5.43], [0.4, 7.51, 6.49], [0.24, 10.09, 5.65], [0.35, 0.52, 9.85], [1.65, 8.73, 1.16], [6.26, 1.67, 4.13], [9.72, 8.96, 0.42], [10.84, 10.02, 2.77], [0.09, 3.51, 0.39], [8.62, 7.42, 2.56], [2.25, 6.19, 0.31], [0.86, 7.0, 3.53], [9.0, 3.05, 9.14], [8.67, 10.81, 7.3], [2.81, 8.89, 3.89], [8.91, 1.26, 1.85], [0.35, 1.84, 7.03], [3.56, 1.93, 10.23], [1.49, 3.71, 9.11], [9.05, 8.44, 8.57], [10.22, 5.8, 8.74], [5.86, 7.93, 4.55], [3.02, 6.2, 6.02], [5.08, 10.83, 5.66], [8.49, 4.02, 0.81], [8.11, 10.3, 4.39], [8.64, 0.41, 10.08], [10.34, 6.25, 0.53], [3.84, 3.96, 8.01], [3.09, 1.38, 7.26], [2.36, 0.73, 4.37], [6.14, 2.75, 6.73], [5.73, 4.57, 4.47], [6.7, 8.57, 10.43]], "Sn": [[4.91, 4.45, 2.61], [9.67, 4.63, 10.25], [1.97, 3.11, 7.22], [2.87, 8.05, 10.53]], "Zn": [[8.1, 5.52, 2.38], [4.58, 9.88, 7.85], [7.91, 8.4, 0.96], [4.37, 9.14, 5.06], [1.97, 0.06, 6.26], [6.7, 7.33, 6.22], [0.99, 5.14, 1.22], [10.21, 2.97, 5.74], [1.15, 8.48, 4.87], [7.82, 8.42, 4.05], [6.33, 4.58, 0.17], [5.69, 7.58, 2.64], [1.75, 2.36, 3.21]]}}, "density": {"method": "The volume that VASP's r²SCAN+rVV10 gave after the learned potential's quench.", "known_error": "It was 4% from the measured density (root mean square) in 45 oxide glasses and dense films.", "g_per_cm3": 6.67}, "thermal_conductivity": {"method": "Calculated by the harmonic theory of Allen and Feldman, in r²SCAN+rVV10 without spin, by our plane-wave PAW DFT code. That relaxed the cell's atoms again at its volume, to 0.003 eV/Å, and found its force constants by perturbation theory, at 500 eV and Γ. They were interpolated to 4×4×4 wavevectors, with the long-ranged forces of the Born charges. A mode's diffusivity sums its couplings to the others by the heat flux, and we gave that sum's delta function a Gaussian's standard deviation of 0.96 meV, which is four spacings of the lower half of the modes. The modes have Bose–Einstein statistics, and the structure is frozen at every temperature. Anharmonicity, the long free paths of sound waves, any electrons' heat and a film's interfaces are left out.", "known_error": "It usually reads low, and it failed its check on films. For about 55 bulk oxide glasses at room temperature, it gave a median 0.8 of the measured value, and 0.65 to 1.1 for eight in ten. About a quarter of those were measured as diffusivities, which we multiplied by our own heat capacities. For 19 oxide and nitride films the median was 0.8 too, but that range was 0.5 to 1.6, and it predicted the changes between one laboratory's films no better than assuming none. In–Zn and In–Ga–Zn oxides read 0.45 to 0.75, and no oxide of Hf or Zr could be checked. Other temperatures are nearly unchecked, and the cold values can be much lower still, as Si₃N₄'s was at 100 K.", "at_300_k_w_per_m_k": 0.854, "along_x_y_and_z_at_300_k_w_per_m_k": [0.864, 0.824, 0.872], "by_temperature_w_per_m_k": {"100 K": 0.482, "150 K": 0.634, "200 K": 0.738, "250 K": 0.807, "300 K": 0.854, "400 K": 0.909, "500 K": 0.938, "600 K": 0.956}}, "dielectric_response": {"method": "Perturbation theory in r²SCAN+rVV10 by our DFT code, on a shifted 2×2×2 mesh, with the ions' part from the harmonic modes at Γ. One soft mode can dominate that part in a cell.", "known_error": "These weren't themselves checked against measurements. In 356 oxide cells both constants were a median 2% above those of a method in VASP, whose static constant erred by about 25% against measured oxides. That one was 1.6 to 1.8 times too high for five of nine films with much La or Zr, and only 0.4 to 0.6 of the four highest measured constants, those of Nb₂O₅, SrTa₂O₆, LaLuO₃ and a bismuth borate.", "electronic_dielectric_constant": 4.5, "static_dielectric_constant": 15.8, "mean_born_charges_e": {"In": 3.26, "O": -2.15, "Sn": 4.0, "Zn": 2.18}}, "notes_on_the_results": {"remarks": ["2 of the 6 melts showed Bragg peaks at first, and ended amorphous only when cooled again, faster."]}, "run_times": ["r²SCAN+rVV10 relaxation, perturbation theory with a field and Allen–Feldman sums in our DFT code (103 atoms): 682 s on 16 vCPUs (AMD EPYC)."]}